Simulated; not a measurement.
{"formula": "W2MoTe2S4", "space_group": "P3m1", "property": "lattice thermal conductivity", "of": {"temperature_K": 300}, "method": {"name": "harmonic phonons by finite displacements in r²SCAN+rVV10", "program": "Our DFT code for the forces and phonopy 4.13 for the interpolation, with our own scripts for the force constants and sums", "known_error": "In our tests of r²SCAN, 11 of 136 crystals with a measured structure had an imaginary mode, and in 7 crystals whose lowest mode was at 20i to 73i cm⁻¹, VASP's lay within 9 cm⁻¹ of it."}, "notes": ["The electrons are smeared by 0.15 eV, which weakens any anomaly that comes from the Fermi surface.", "In a metal an imaginary mode can depend on the functional: in our test on a compound without moments, one of about 70i cm⁻¹ in r²SCAN was a real 75 in PBEsol.", "The k-points can move a metal's low modes far: in our tests a denser mesh raised one by half in one metal, and made a large imaginary one real in another.", "The values leave out spin–orbit coupling."], "caution": "The crystal's structure or ground state is in some doubt; see the notes after the results.", "values": {"conductivity_W_per_m_K": null}, "structure": {"cell": {"a": 3.275, "c": 20.295}, "sites": [["W", "1a", 0, 0, 0], ["W", "1b", "1/3", "2/3", 0.3038], ["Mo", "1a", 0, 0, 0.637], ["Te", "1b", "1/3", "2/3", 0.5432], ["Te", "1b", "1/3", "2/3", 0.7307], ["S", "1a", 0, 0, 0.2285], ["S", "1a", 0, 0, 0.3791], ["S", "1b", "1/3", "2/3", 0.0753], ["S", "1b", "1/3", "2/3", 0.9247]], "relaxed_in": "r²SCAN+rVV10", "starting_structure": "a calculated one from the Alexandria database"}, "ground_state": {"method": "r²SCAN+rVV10", "program": "our DFT code", "energy_above_hull_meV_per_atom": 88, "magnetic_order": "none"}, "notes_on_the_results": {"notes": ["No conductivity was calculated, since the Boltzmann equation needs every phonon to be real.", "There are imaginary modes at 1 of the 4 wavevectors that were calculated. The lowest calculated mode is 9i cm⁻¹ at A. It has 44% of its kinetic energy on W, 29% on Te, 15% on S and 11% on Mo, and moves the atoms mostly perpendicular to c. So the crystal, as calculated, would probably distort at 0 K, unless zero-point motion prevents it. Heat can make such a structure stable, which harmonic phonons can't show.", "The remaining notes are on the crystal's structure and ground state.", "In r²SCAN+rVV10, a gap as narrow as this crystal's is often half the real one, or less.", "Spin–orbit coupling takes the ground state's density of states at the Fermi level from 0.00 to 0.04 per eV per atom."]}, "run_times": {"this_property": ["Our DFT code, r²SCAN+rVV10 single point, 74 runs: from 28 s (9 atoms, 1,800 k-points) to 2.9 min (18 atoms, 324 k-points) on 16 vCPUs, summing to 82 min.", "phonopy, phonon spectrum and thermal properties from given force constants (9 atoms): 3 s on 4 vCPUs (Intel Xeon).", "phonopy, phonon density of states from given force constants (9 atoms): 2 s on 4 vCPUs (Intel Xeon).", "Together these used 22 vCPU-hours."]}}